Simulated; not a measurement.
{"formula": "Y3PtAu2", "space_group": "P4/mmm", "property": "plasma frequency and Fermi velocity", "method": {"name": "r²SCAN", "program": "The DFT code and BoltzTraP2 26.3.1", "known_error": "In our tests on 28 metals, its plasma frequencies missed the measured ones by 13% in the median and were mostly too high, most of all in the magnets Fe and FeSn, at 1.7 and 2.6 times the measured."}, "notes": ["BoltzTraP2 interpolated the bands from 355 irreducible k-points. The sums over the Fermi surface are at 300 K, without spin–orbit coupling. The plasma frequency is Drude's, unscreened. All electrons are taken to have one mean free path λ, which isn't calculated. Correlations that make electrons heavier are left out."], "structure": {"cell": {"a": 3.545, "c": 10.692}, "sites": [["Y", "1a", 0, 0, 0], ["Y", "2g", 0, 0, 0.3412], ["Pt", "1d", 0.5, 0.5, 0.5], ["Au", "2h", 0.5, 0.5, 0.1686]], "relaxed_in": "r²SCAN", "starting_structure": "a calculated one from the Alexandria database"}, "values": {"plasma_frequency_eV": 5.5, "rms_fermi_velocity_1e5_m_per_s": 6.42, "resistivity_times_mean_free_path_1e-16_ohm_m2": 11.3, "lowest_plasma_frequency_eV": 4.98, "highest_plasma_frequency_eV": 5.74, "resistivity_times_mean_free_path_along_best_axis_1e-16_ohm_m2": 10.3, "resistivity_times_mean_free_path_along_worst_axis_1e-16_ohm_m2": 13.8}, "ground_state": {"method": "r²SCAN", "program": "dft", "energy_above_hull_meV_per_atom": 58, "magnetic_order": "none"}, "notes_on_the_results": {"notes": ["The plasma frequency is 5.74 eV in the ab plane and 4.98 along c, with a root mean square of 5.50. On their own k-mesh, these sums have 0.63 states per eV and atom at the Fermi level.", "The resistivity times λ is 10.3 × 10⁻¹⁶ Ω m² in the ab plane and 13.8 along c, with a harmonic mean of 11.3."]}, "run_times": {"this_property": ["r²SCAN single point with band energies, 2 runs (6 atoms, 324 k-points): 16 s (bands at 60 k-points) and 19 s (bands at 162 k-points) on 4 vCPUs (AMD EPYC).", "r²SCAN single point with band energies, 3 runs (6 atoms, 324 k-points): from 7 s (bands at 355 k-points) to 28 s (bands at 320 k-points) on 16 vCPUs (Intel Xeon), summing to 44 s.", "BoltzTraP2, band interpolation and Boltzmann transport, 3 runs (6 atoms): from 10 s (7 bands, 60 irreducible k-points) to 14 s (7 bands, 355 irreducible k-points) on 4 vCPUs (Intel Xeon), summing to 35 s.", "Together these used 16 vCPU-minutes."]}}